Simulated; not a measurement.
{"formula": "CaWO4", "space_group": "I4_1/a", "property": "relaxed structure and ground state", "method": {"name": "PBE+D3", "program": "dft", "in_general": "The crystal is relaxed with density functional theory in a plane-wave PAW code, using PBE+D3, with spin. That is PBE, a GGA functional, with the D3(BJ) correction for dispersion forces. DFT starts from a learned potential's guess (PET-MAD or PET-OMat) where that lies near the starting structure, and from the starting structure too where the guess goes far. A few collinear magnetic orders are tried wherever a moment survives, and the relaxation keeps the starting symmetry unless such an order lowers it. All this is at 0 K, for perfectly ordered crystals, without zero-point energy, spin–orbit coupling or a Hubbard U."}, "values": {"volume_Å3_per_atom": 13.1, "density_g_per_cm3": 6.08, "formation_energy_eV_per_atom": -2.697, "band_gap_eV": 4.1, "least_direct_gap_eV": 4.1, "magnetic_order": "none"}, "structure": {"origin_choice": 2, "cell": {"a": 5.255, "c": 11.384}, "sites": [["Ca", "4a", 0, 0.25, 0.125], ["W", "4b", 0, 0.25, 0.625], ["O", "16f", 0.1531, 0.0072, 0.7111]], "relaxed_in": "PBE+D3", "starting_structure": "a measured one from the Crystallography Open Database", "before_relaxation": {"space_group": "I4_1/a", "origin_choice": 2, "cell": {"a": 5.243, "c": 11.374}, "sites": [["Ca", "4a", 0, 0.25, 0.125], ["W", "4b", 0, 0.25, 0.625], ["O", "16f", 0.1488, 0.0038, 0.7159]]}}, "measured": ["Measured at an unlisted temperature: a = 5.243 Å and c = 11.374 Å (Hazen et al., Journal of Physics and Chemistry of Solids, 1985; COD 9009627). The relaxed volume is 0.6% larger. In the measured cell, the relaxed fractional coordinates put every atom within 0.07 Å of its measured place."], "notes_on_the_results": {"notes": ["Relaxed CaWO₄: space group I4_1/a, 12 atoms in the primitive cell, 13.10 Å³ per atom, 6.08 g/cm³", "Neighbours: Ca has 8 O (4 at 2.44 and 4 at 2.47 Å) [CaO₈ triangular dodecahedron]. W has 4 O at 1.80 Å [WO₄ tetrahedron, angles 107 to 114°]. O has 1 W at 1.80 Å and 2 Ca at 2.44 and 2.47 Å. The shortest Ca–W distance is 3.72 Å, Ca–Ca 3.87 Å and W–W 3.87 Å.", "Formation energy: −2.697 eV per atom, from fcc Ca (space group Fm-3m), bcc W (space group Im-3m) and O₂ molecules.", "Magnetism: no moments survive from a start with parallel spins.", "Band gap (PBE+D3): 4.10 eV, direct, at Γ."]}, "run_times": {"this_calculation": ["PBE+D3 single point, 2 runs (12 atoms): 11 s (245 k-points) and 16 s (75 k-points, spin-polarised) on 4 vCPUs (Intel Xeon).", "PBE+D3 relaxation (12 atoms, 75 k-points, 7 steps): 36 s on 4 vCPUs (Intel Xeon).", "PBE+D3 single point with band energies, 2 runs (12 atoms, 75 k-points): 7 s (bands at 3 k-points) and 21 s (bands at 80 k-points) on 4 vCPUs (Intel Xeon).", "s-dftd3, D3 dispersion energies at several volumes (12 atoms): 1 s on 4 vCPUs (AMD EPYC).", "Together these used 6.1 vCPU-minutes."]}}